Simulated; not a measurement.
{"formula": "YCoGa4", "space_group": "Pmma", "property": "orbital make-up of the electronic states", "method": {"name": "r²SCAN, with Löwdin's projections of the states", "program": "our DFT code", "known_error": "In our tests on 61 crystals, our DFT code and VASP agreed within 0.05 eV on a centre and 1 point on a share nine times in ten, but another choice of orbitals often changes a share by 10 to 60% of itself, and typically moves a centre by 0.1 eV, or by 0.3 for an early metal's d and 0.7 for a metal's p."}, "notes": ["Our DFT code projects the states on free atoms' orbitals, made orthogonal by Löwdin's method, and our own script averages over energy, so counts and shares are approximate.", "A shell's centre is the mean energy of the middle 80% of its filled states, over all its element's atoms, and its marks are the means around their 10% and 90% points. Its count includes its share of the bonds, so a formally empty shell has one too.", "Energies are from the Fermi level, and states are counted down to −12 eV, or −17 for Y 4d, Ga 4s and Ga 4p. A shell may have gaps between its marks, so its centre is a mean and needn't be a level. Weight in a distant band can pull a mark far out, and the centre too.", "Densities of states are of both spins, and are converged to about 5%, except beside narrow peaks and in dips. Those at the Fermi level are averaged over about 0.1 eV, so beside a steep edge they take in its tail.", "The rest of the states lies in shells that aren't named, such as most elements' outer s, or in no orbital, as between the atoms. Most metals' empty p shells aren't projected on, so their neighbours' counts and shares take in part of that weight.", "The d shell of Y is wide enough to take in part of the neighbours' states, so its weight in the filled states and at the Fermi level can be too high.", "The remaining notes are on the crystal's structure and ground state.", "r²SCAN puts the magnetic metals Cr, Fe and Co too low in energy beside many of their compounds, so one that has been made can seem unstable, most of all where that element is among its competing phases."], "caution": "The crystal's structure or ground state is in some doubt; see the notes after the results.", "values": {"filled_shells": {"Y 4d": {"electrons_per_atom": 2.2, "centre_eV": -3.07, "lower_mark_eV": -7.4, "upper_mark_eV": -0.8}, "Co 3d": {"electrons_per_atom": 8.0, "centre_eV": -2.21, "lower_mark_eV": -3.7, "upper_mark_eV": -1.1}, "Ga 4s": {"electrons_per_atom": 1.0, "centre_eV": -7.1, "lower_mark_eV": -10.7, "upper_mark_eV": -3.2}, "Ga 4p": {"electrons_per_atom": 2.1, "centre_eV": -4.14, "lower_mark_eV": -9.1, "upper_mark_eV": -1.2}}, "states_at_the_fermi_level_per_eV_per_atom": 0.26, "mean_states_per_eV_per_atom_in_ranges_from_the_fermi_level": {"−1.5 to 0 eV": 0.39, "−0.3 to 0 eV": 0.16, "0 to 0.3 eV": 0.43, "0 to 1.5 eV": 0.51}, "shares_at_the_fermi_level_percent": {"Co 3d": 32, "Y 4d": 29, "Ga 4p": 28, "Ga 4s": 7, "the rest": 4}, "states_at_the_fermi_level_per_eV_per_atom_of_its_element": {"Y 4d": 0.45, "Co 3d": 0.5, "Ga 4s": 0.026, "Ga 4p": 0.11}}, "structure": {"cell": {"a": 7.533, "b": 3.957, "c": 6.667}, "sites": [["Y", "2e", 0.25, 0, 0.3768], ["Co", "2e", 0.25, 0, 0.8087], ["Ga", "2a", 0, 0, 0], ["Ga", "2f", 0.25, 0.5, 0.0471], ["Ga", "4j", 0.0703, 0.5, 0.6837]], "relaxed_in": "r²SCAN", "starting_structure": "a calculated one from the Alexandria database"}, "ground_state": {"method": "r²SCAN", "program": "our DFT code", "energy_above_hull_meV_per_atom": 34, "magnetic_order": "none"}, "notes_on_the_results": {"notes": ["Within 1.5 eV of the Fermi level the density of states, per eV and atom and averaged over about 0.1 eV, is highest (0.83) at the lower end of that range. Within 1.5 eV of the Fermi level it is lowest (0.13) at −0.30 eV.", "The remaining notes are on the crystal's structure and ground state.", "Another structure of this formula, one built by analogy with a form of SmCoGa₄, in space group Cmcm, lies 16 meV per atom below the crystal."]}, "run_times": {"this_property": ["Our DFT code, r²SCAN single point with density of states (12 atoms, 270 k-points, 1,530-point k-mesh for the density of states): 79 s on 16 vCPUs (Intel Xeon)."]}}